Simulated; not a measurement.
{"formula": "CaLa2Mg3", "space_group": "P4/mmm", "property": "relaxed structure and formation energy", "method": {"name": "r²SCAN", "program": "dft", "known_error": "On alloys and other crystals with few anions or none in our tests, it missed measured formation enthalpies by 0.05 eV per atom and volumes by 1.5% on average. Its competing phases and elements may have used any of our builds. Put on one zero, their energies agreed within 0.13 meV per atom in nine of ten, but about one magnetic run in fifty ended in another state."}, "notes": ["A learned potential took the relaxation's first steps, and DFT finished it. No distortion of lower symmetry was looked for, except any that an order of spins or orbitals brings, so the crystal may be unstable against one.", "The hull is built from a list of measured and predicted phases of these elements, in the same method. Most of those were relaxed by a learned potential and then loosely by DFT, which in a few left the potential's cell as it was.", "The states at the Fermi level are averaged over about 0.1 eV.", "A label such as Mg1 counts that element's sites, in the structure's order.", "The formation energy is relative to fcc Ca, double hcp La and hcp Mg.", "Our list of phases has no other structure of this formula, so none was compared."], "values": {"formation_energy_eV_per_atom": -0.108, "energy_above_hull_meV_per_atom": 14, "cohesive_energy_eV_per_atom": 2.62, "band_gap_eV": 0.0, "states_at_fermi_level_per_eV_per_atom": 0.76, "unenhanced_sommerfeld_coefficient_mJ_per_K2_per_mol_of_atoms": 1.8, "density_g_per_cm3": 3.42, "volume_Å3_per_atom": 31.58, "magnetic_order": "none", "dimensions_of_bonding": 3, "is_polar": false, "nearest_neighbours_Å": {"La–Mg": 3.42, "Ca–Mg": 3.45}, "neighbours": {"Ca": "8 Mg at 3.45 Å, 4 Ca at 3.99 Å and 2 La at 4.02 Å", "La": "8 Mg (4 at 3.42 and 4 at 3.47 Å), 5 La (1 at 3.87 and 4 at 3.99 Å) and 1 Ca at 4.02 Å", "Mg1": "8 La at 3.42 Å [cube]", "Mg2": "4 Ca at 3.45 Å and 4 La at 3.47 Å"}, "shortest_distances_of_other_pairs_Å": {"Mg–Mg": 3.96}, "lowest_mixture_of_other_formulas": [{"formula": "CaLaMg2", "space_group": "Fm-3m", "share_of_atoms": 0.667, "formation_energy_eV_per_atom": -0.12, "structure_is_from": "the Materials Project"}, {"formula": "LaMg", "space_group": "Pm-3m", "share_of_atoms": 0.333, "formation_energy_eV_per_atom": -0.125, "structure_is_from": "the Materials Project"}], "energy_above_that_mixture_meV_per_atom": 14}, "structure": {"cell": {"a": 3.988, "c": 11.915}, "sites": [["Ca", "1a", 0, 0, 0], ["La", "2g", 0, 0, 0.3376], ["Mg", "1d", 0.5, 0.5, 0.5], ["Mg", "2h", 0.5, 0.5, 0.1674]], "relaxed_in": "r²SCAN", "before_relaxation": {"source": "a calculated one from the Alexandria database", "space_group": "P4/mmm", "cell": {"a": 3.986, "c": 11.794}, "sites": [["Ca", "1a", 0, 0, 0], ["La", "2g", 0, 0, 0.3363], ["Mg", "1d", 0.5, 0.5, 0.5], ["Mg", "2h", 0.5, 0.5, 0.1674]]}}, "notes_on_the_results": {"notes": ["The relaxed crystal is itself among the listed phases, one from Alexandria.", "No lower state came from starting with parallel or opposed spins."]}, "run_times": {"relaxation_and_ground_state": ["The learned potential PET-MAD, first guess at the structure, which DFT may not use (6 atoms): 13 s on 4 vCPUs (AMD EPYC).", "r²SCAN single point, 13 runs: from 6 s (6 atoms, 243 k-points, light settings) to 23 s (12 atoms, 98 k-points, spin-polarised, light settings) on 4 vCPUs (AMD EPYC), summing to 2.8 min.", "r²SCAN single point (12 atoms, 128 k-points, spin-polarised, light settings): 13 s on 16 vCPUs (AMD EPYC).", "r²SCAN relaxation (6 atoms, 196 k-points, 4 steps): 14 s on 4 vCPUs (AMD EPYC).", "r²SCAN single point with band energies (6 atoms, 256 k-points, bands at 126 k-points): 13 s on 4 vCPUs (AMD EPYC).", "Together these used 17 vCPU-minutes."]}}